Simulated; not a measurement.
{"formula": "MgZr2Ni", "space_group": "P4mm", "property": "relaxed structure and formation energy", "method": {"name": "r²SCAN", "program": "dft", "known_error": "On alloys and other crystals with few anions or none in our tests, it missed measured formation enthalpies by 0.05 eV per atom and volumes by 1.5% on average. Its competing phases and elements may have used any of our builds. Put on one zero, their energies agreed within 0.13 meV per atom in nine of ten, but about one magnetic run in fifty ended in another state."}, "notes": ["A learned potential took the relaxation's first steps, and DFT finished it. No distortion of lower symmetry was looked for, except any that an order of spins or orbitals brings, so the crystal may be unstable against one.", "The hull is built from a list of measured and predicted phases of these elements, in the same method. Most of those were relaxed by a learned potential and then loosely by DFT, which in a few left the potential's cell as it was.", "In our tests the cohesive energies of 22 transition metals missed by 0.4 eV per atom on average, and a compound carries its elements' errors in proportion.", "The states at the Fermi level are averaged over about 0.1 eV.", "A label such as Zr1 counts that element's sites, in the structure's order.", "The formation energy is relative to hcp Mg, ω-Zr (lower in r²SCAN than its usual form) and ferromagnetic fcc Ni.", "Our list of phases has no other structure of this formula, so none was compared."], "structure": {"cell": {"a": 3.2, "c": 7.51}, "sites": [["Mg", "1a", 0, 0, 0], ["Zr", "1a", 0, 0, 0.4045], ["Zr", "1b", 0.5, 0.5, 0.6918], ["Ni", "1b", 0.5, 0.5, 0.2114]], "relaxed_in": "r²SCAN", "before_relaxation": {"source": "a calculated one from the Alexandria database", "space_group": "P4mm", "cell": {"a": 3.211, "c": 7.554}, "sites": [["Mg", "1a", 0, 0, 0], ["Zr", "1a", 0, 0, 0.4078], ["Zr", "1b", 0.5, 0.5, 0.6931], ["Ni", "1b", 0.5, 0.5, 0.2121]]}}, "values": {"formation_energy_eV_per_atom": -0.139, "energy_above_hull_meV_per_atom": 100, "cohesive_energy_eV_per_atom": 4.58, "band_gap_eV": 0.0, "states_at_fermi_level_per_eV_per_atom": 0.68, "unenhanced_sommerfeld_coefficient_mJ_per_K2_per_mol_of_atoms": 1.6, "density_g_per_cm3": 5.73, "volume_Å3_per_atom": 19.23, "magnetic_order": "none", "dimensions_of_bonding": 3, "is_polar": true, "nearest_neighbours_Å": {"Zr–Ni": 2.69, "Mg–Ni": 2.76, "Zr–Zr": 3.13}, "neighbours": {"Mg": "4 Ni at 2.76 Å, 5 Zr (1 at 3.04 and 4 at 3.24 Å) and 4 Mg at 3.20 Å", "Zr1": "4 Ni at 2.69 Å, 1 Mg at 3.04 Å and 8 Zr (4 at 3.13 and 4 at 3.20 Å)", "Zr2": "8 Zr (4 at 3.13 and 4 at 3.20 Å) and 4 Mg at 3.24 Å", "Ni": "4 Zr at 2.69 Å and 4 Mg at 2.76 Å"}, "shortest_distances_of_other_pairs_Å": {"Ni–Ni": 3.2}, "lowest_mixture_of_other_formulas": [{"formula": "MgZr", "space_group": "P4/nmm", "share_of_atoms": 0.5, "formation_energy_eV_per_atom": -0.023, "structure_is_from": "OQMD"}, {"formula": "ZrNi", "space_group": "Cmcm", "share_of_atoms": 0.5, "formation_energy_eV_per_atom": -0.456, "structure_is_from": "the Materials Project"}], "energy_above_that_mixture_meV_per_atom": 100}, "notes_on_the_results": {"notes": ["No lower state came from starting with parallel or opposed spins."]}, "run_times": {"relaxation_and_ground_state": ["The learned potential PET-OMat, first guess at the structure, which DFT may not use (4 atoms): 7 s on 4 vCPUs (AMD EPYC).", "r²SCAN single point, 11 runs: from 5 s (4 atoms, 384 k-points, light settings) to 24 s (8 atoms, 256 k-points, spin-polarised, light settings) on 4 vCPUs (AMD EPYC), summing to 2.1 min.", "r²SCAN relaxation (4 atoms, 486 k-points, 5 steps): 12 s on 4 vCPUs (AMD EPYC).", "r²SCAN relaxation (4 atoms, 2,700 k-points, 5 steps): 14 s on 16 vCPUs (AMD EPYC).", "r²SCAN single point with band energies (4 atoms, 576 k-points, bands at 270 k-points): 15 s on 4 vCPUs (AMD EPYC).", "Together these used 15 vCPU-minutes."]}}